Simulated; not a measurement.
{"formula": "SrCa4Zn2", "space_group": "P2_1/m", "property": "plasma frequency and Fermi velocity", "method": {"name": "r²SCAN", "program": "The DFT code and BoltzTraP2 26.3.1", "known_error": "In our tests on 28 metals, its plasma frequencies missed the measured ones by 13% in the median and were mostly too high, most of all in the magnets Fe and FeSn, at 1.7 and 2.6 times the measured."}, "notes": ["BoltzTraP2 interpolated the bands from 2430 irreducible k-points. The sums over the Fermi surface are at 300 K, without spin–orbit coupling. The plasma frequency is Drude's, unscreened. All electrons are taken to have one mean free path λ, which isn't calculated. Correlations that make electrons heavier are left out.", "These are the figures of the magnetic order that is given, and can change much with that order."], "caution": "The crystal's structure or ground state is in some doubt; see the notes after the results.", "structure": {"cell": {"a": 8.399, "b": 6.88, "c": 9.067, "beta": 112.28}, "sites": [["Sr", "2e", -0.0027, 0.25, 0.1499], ["Ca", "2e", 0.3912, 0.25, 0.02], ["Ca", "2e", 0.6574, 0.25, 0.7331], ["Ca", "4f", 0.2384, 0.5002, 0.5778], ["Zn", "2e", 0.0258, 0.25, 0.7334], ["Zn", "2e", 0.4179, 0.25, 0.3779]], "relaxed_in": "r²SCAN", "starting_structure": "a calculated one from the Alexandria database"}, "values": {"plasma_frequency_eV": 2.15, "rms_fermi_velocity_1e5_m_per_s": 2.83, "resistivity_times_mean_free_path_1e-16_ohm_m2": 33.1, "lowest_plasma_frequency_eV": 1.93, "highest_plasma_frequency_eV": 2.31, "resistivity_times_mean_free_path_along_best_axis_1e-16_ohm_m2": 29.6, "resistivity_times_mean_free_path_along_worst_axis_1e-16_ohm_m2": 39.5, "spin_polarisation_of_current_percent": -40}, "ground_state": {"method": "r²SCAN", "program": "dft", "energy_above_hull_meV_per_atom": 50, "magnetic_order": "ferromagnetic", "kind_of_order_is_decided_in_this_method": false}, "notes_on_the_results": {"notes": ["The plasma frequency is 2.31 eV along b, 2.19 along a and 1.93 normal to the ab plane, with a root mean square of 2.15.", "The resistivity times λ is 29.6 × 10⁻¹⁶ Ω m² along b, 31.7 at 3° from a and 39.5 at 3° from the normal to the ab plane, with a harmonic mean of 33.1.", "The mean plasma frequency is 1.18 eV for the majority spin and 1.80 eV for the minority spin, which add in squares. In these sums the two spins have 0.34 and 0.42 states per eV and atom, with root-mean-square velocities of 2.32 and 3.18 × 10⁵ m/s. With one relaxation time, the current's spin polarisation is 40%, in favour of the minority spin.", "The remaining notes are on the crystal's structure and ground state.", "The magnetic order is undecided, since a rougher run with opposed spins, which are slight within the atomic spheres, ended near or below parallel spins and wasn't followed up. DFT often gives a metal weak moments that the real one lacks, so this one's may not be real."]}, "run_times": {"this_property": ["r²SCAN single point with band energies, 11 runs (14 atoms, 180 k-points, spin-polarised): from 76 s (bands at 129 k-points) to 2.8 min (bands at 810 k-points) on 16 vCPUs, summing to 23 min.", "BoltzTraP2, band interpolation and Boltzmann transport, 5 runs (14 atoms): from 3 s (18 bands, 48 irreducible k-points) to 33 s (19 bands, 2,430 irreducible k-points) on 4 vCPUs (AMD EPYC), summing to 52 s.", "Together these used 6.2 vCPU-hours."]}}